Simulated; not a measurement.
{"formula": "Mg2NbIr5B2", "space_group": "P4/mbm", "property": "optical response and colour of a metal", "method": {"name": "r²SCAN", "program": "dft", "known_error": "In our tests on 21 metals, its reflectance near 633 nm missed the measured one by 4 percentage points in the median, but by 19 to 28 in copper, TiN and AuAl₂, and in an earlier test by 38 in VN."}, "notes": ["The spectrum is that of independent particles, without local fields or spin–orbit coupling. The free electrons' damping isn't calculated, but taken as 0.1 eV. The transitions between bands are smeared by 0.1 eV, and their lifetimes, which would smooth peaks and dips, are left out.", "A reflectance is a flat surface's at normal incidence, and the colour is that of its mirror reflection in daylight. They and ε are means over polarisations. The film is free-standing and has that mean ε, and the sunlight is AM1.5G. The sphere is far smaller than the wavelength, and a value for a range is a mean over photon energy. The dip is the lowest clear local minimum from 390 to 750 nm, and its place is only rough.", "The lowest plasmon is taken as the first energy at which ε₁ rises through zero with an ε₂ under 2, or under 5 if that zero is sharp. The strongest peak of energy loss can lie far higher. Over 8 eV ε₁ often grazes zero, so the plasmon can be many eV wide, and another zero could have counted. Its energy hasn't been tested against measurement."], "values": {"unscreened_plasma_energy_of_free_electrons_eV": 3.58, "least_unscreened_plasma_energy_over_polarisations_eV": 3.06, "polarisation_of_plasmon_and_onset": "along c", "lowest_plasmon_eV": 9.35, "interband_onset_eV": null, "reflectance_percent": {"450 nm": 48, "550 nm": 48, "633 nm": 50, "650 nm": 50}, "permittivity_at_633_nm": {"ε1": 8.7, "ε2": 21}, "dip_in_reflectance": {"wavelength_nm": 520, "reflectance_percent": 47}, "interband_ε2": {"0.5 eV": 9.6, "0.75 eV": 21, "1 eV": 33, "1.25 eV": 31, "1.5 eV": 24, "2 eV": 21, "3 eV": 19, "5 eV": 12}, "colour_CIELAB": {"L*": 75, "a*": 2, "b*": 1, "C*": 2}, "sunlight_absorbed_by_an_opaque_piece_percent": 48, "daylight_through_a_10_nm_film_percent": 23, "width_of_hyperbolic_range_eV": 0.0, "absorption_of_a_small_sphere_in_water_um2_per_um3": {"400 to 700 nm": 10, "700 to 1350 nm": 4.2}, "mean_interband_ε2_from_800_to_2500_nm": 25}, "structure": {"cell": {"a": 9.585, "c": 2.96}, "sites": [["Mg", "4g", 0.1774, 0.6774, 0], ["Nb", "2a", 0, 0, 0], ["Ir", "2c", 0, 0.5, 0.5], ["Ir", "8j", 0.0716, 0.2205, 0.5], ["B", "4g", 0.3792, 0.8792, 0]], "relaxed_in": "r²SCAN", "starting_structure": "a calculated one from the Alexandria database"}, "ground_state": {"method": "r²SCAN", "program": "dft", "energy_above_hull_meV_per_atom": 62, "magnetic_order": "none"}, "notes_on_the_results": {"notes": ["The free electrons' plasma energy is 3.58 eV (3.1 across c and 4.4 along c). The plasmon is given for light polarised along c, where the crystal conducts best. That polarisation's ε₁ first rises through zero at 0.65 eV, but with an ε₂ of 18 that is too damped to count as a plasmon. The lowest zero that is sharp, or has little loss, is the plasmon at 9.35 eV.", "Up to 8 eV, the mean ε₂ of the transitions between bands has a local peak of 34 at 1.1 eV. For light polarised along c, the ε₂ of the transitions between bands is already over 1 at 0.3 eV, the lowest energy that is looked at, so no onset is given. A clear window, in which it stays under 1 just above the plasmon, is looked for only where the plasmon lies under 5 eV.", "The absorption of a small sphere of it in water has no strong, clear peak between 0.5 and 5 eV, but rises to 46 μm² per μm³ by 5 eV. The sphere's plasmon needs ε₁ near −3.5 and a small ε₂.", "From 4.50 eV to 4.72 eV, ε₁ is negative for one polarisation and positive for another, and that is the widest of several such stretches. But to count as hyperbolic it has to be larger in size than ε₂ in both, and no such range is 0.05 eV wide. Within that stretch it comes nearest at 4.62 eV, where ε is −0.81 + 14i across c and 0.80 + 14i along c."]}, "run_times": {"this_property": ["r²SCAN single point with independent-particle optics (20 atoms, 256 k-points, 273 bands, k·p interpolation between the k-points): 9.8 min on 4 vCPUs (Intel Xeon)."]}}